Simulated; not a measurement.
{"formula": "Sr2Cu4AuAs3", "space_group": "P-4m2", "property": "electric field gradients and quadrupole couplings", "method": {"name": "r²SCAN", "program": "dft", "known_error": "These runs use's own PAW data, which differ from the ground state's."}, "notes": ["The gradients are for atoms at rest. Vzz is the tensor's principal value of largest size. A coupling is the size of eQVzz/h, for the isotope's tabulated quadrupole moment Q (Stone, IAEA, INDC(NDS)-0833, 2021). A site's number counts its element's sites in the structure's order.", "Spin–orbit coupling is left out, which can move the gradients at and beside Au. In our tests it moved some heavy elements' by next to nothing, and Bi's in Bi₂Se₃ by over half."], "caution": "Some of these results are doubtful; see the notes after them.", "structure": {"cell": {"a": 4.312, "c": 10.117}, "sites": [["Sr", "2g", 0, 0.5, 0.2443], ["Cu", "1a", 0, 0, 0], ["Cu", "1b", 0.5, 0.5, 0], ["Cu", "2g", 0, 0.5, 0.6327], ["Au", "1c", 0.5, 0.5, 0.5], ["As", "1d", 0, 0, 0.5], ["As", "2g", 0, 0.5, 0.8692]], "relaxed_in": "r²SCAN", "starting_structure": "a calculated one from the Alexandria database"}, "values": {"sites": {"Sr": {"Vzz_1e21_V_per_m2": 1.1, "asymmetry": 0.03, "isotope": "87Sr", "quadrupole_coupling_size_MHz": 8.12, "highest_NQR_line_MHz": 1.35}, "Cu1": {"Vzz_1e21_V_per_m2": 0.33, "asymmetry": 0.0, "isotope": "63Cu", "quadrupole_coupling_size_MHz": 1.77, "highest_NQR_line_MHz": 0.883}, "Cu2": {"Vzz_1e21_V_per_m2": 0.6, "asymmetry": 0.0, "isotope": "63Cu", "quadrupole_coupling_size_MHz": 3.21, "highest_NQR_line_MHz": 1.61}, "Cu3": {"Vzz_1e21_V_per_m2": -3.6, "asymmetry": 1.0, "isotope": "63Cu", "quadrupole_coupling_size_MHz": 19.2, "highest_NQR_line_MHz": 11.1}, "Au": {"Vzz_1e21_V_per_m2": 23.1, "asymmetry": 0.0, "Vzz_axis": "along c", "isotope": "197Au", "quadrupole_coupling_size_MHz": 305, "highest_NQR_line_MHz": 153}, "As1": {"Vzz_1e21_V_per_m2": -18.2, "asymmetry": 0.0, "isotope": "75As", "quadrupole_coupling_size_MHz": 137, "highest_NQR_line_MHz": 68.6}, "As2": {"Vzz_1e21_V_per_m2": 2.53, "asymmetry": 0.41, "isotope": "75As", "quadrupole_coupling_size_MHz": 19.0, "highest_NQR_line_MHz": 9.77}}}, "ground_state": {"method": "r²SCAN", "program": "dft", "energy_above_hull_meV_per_atom": 51, "magnetic_order": "none"}, "notes_on_the_results": {"notes": ["By Löwdin's projections in the DFT code, Au's d orbitals hold 9.74 electrons, and dxy + dx²−y² − (dxz + dyz)/2 − dz² is 0.00, with z along the axis of Vzz. These counts move charge from anions to cations, so they compare only between sites with like neighbours, and to about 0.03 electron. A positive imbalance makes Vzz more positive, but uneven p orbitals, which aren't counted, often outweigh it.", "The gradient at Au is less sure than the known error says. Those of linear gold(I) were 11 to 38% too small, and those of square-planar gold(III) up to 1.9 mm/s off, most of all where the measured one is near zero.", "At Sr, Cu1, Cu2, Cu3, As1 and As2, a coarser mesh of k-points may change the gradient by up to a quarter, or by 0.04 × 10²¹ V/m² where it is small.", "Where the asymmetry is near 1, Vzz's sign and axis say little."]}, "run_times": {"this_property": ["r²SCAN single point with electric field gradients (10 atoms, 2,250 k-points): 90 s on 4 vCPUs (Intel Xeon).", "r²SCAN single point with electric field gradients on a coarser k-mesh as a check (10 atoms, 968 k-points): 1.7 min on 4 vCPUs (Intel Xeon).", "r²SCAN single point (10 atoms, 486 k-points): 52 s on 4 vCPUs (AMD EPYC).", "Together these used 16 vCPU-minutes."]}}